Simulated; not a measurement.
{"formula": "MgZr2Zn3", "space_group": "P4/mmm", "property": "Bader charges", "method": {"name": "r²SCAN, with Bader's analysis of the density", "program": "our DFT code", "known_error": "In our tests on over 100 crystals, our DFT code's and VASP's mean charges of an element differed by 0.01 e in the median, and by about 0.3 e at most, in perchlorates, where our DFT code's match a calculation with all the electrons."}, "notes": ["Sites are numbered by element in the order of the structure's list, and are given only where an element's atoms differ by 0.05 e or more.", "A Bader charge is not an oxidation state: in a salt it's usually smaller, and in an alloy it also counts how the atoms share the space.", "Our own script averages the atoms' charges, and gives any maximum of the density on a bond between two like atoms of a non-metal or metalloid to those atoms.", "Electrons between the atoms, as in an electride, count as an atom's unless the density has a maximum there."], "caution": "The crystal's structure or ground state is in some doubt; see the notes after the results.", "values": {"mean_charges_e": {"Mg": 1.53, "Zr": 1.04, "Zn": -1.2}, "charges_of_unlike_sites_e": {"Zn1": -1.05, "Zn2": -1.28}, "mean_basin_volumes_Å3": {"Mg": 6.3, "Zr": 16.9, "Zn": 22.6}}, "structure": {"cell": {"a": 3.091, "c": 11.278}, "sites": [["Mg", "1a", 0, 0, 0], ["Zr", "2g", 0, 0, 0.3288], ["Zn", "1d", 0.5, 0.5, 0.5], ["Zn", "2h", 0.5, 0.5, 0.1576]], "relaxed_in": "r²SCAN", "starting_structure": "a calculated one from the Alexandria database"}, "ground_state": {"method": "r²SCAN", "program": "our DFT code", "energy_above_hull_meV_per_atom": 60, "magnetic_order": "ferromagnetic", "kind_of_order_is_decided_in_this_method": false}, "notes_on_the_results": {"notes": ["The remaining notes are on the crystal's structure and ground state.", "The magnetic order is undecided, since the lowest states are too close to rank with confidence. DFT often gives a metal weak moments that the real one lacks, so this one's may not be real."]}, "run_times": {"this_property": ["Our DFT code, r²SCAN single point with Bader charges (6 atoms, 768 k-points, spin-polarised): 45 s on 4 vCPUs (AMD EPYC)."]}}